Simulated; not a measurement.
{"formula": "Mg5ZnO6", "space_group": "C2/m", "property": "doping limits", "method": {"name": "r²SCAN supercells of the charged native defects, at one k-point, corrected for their size, and set against HSE06's band edges", "program": "VASP 6.6.1, with our DFT code for the band edges and the permittivity, and pydefect 0.10.1 for the correction", "known_error": "Where two crystals' limits differed by 0.75 eV or more, the one with the lower value had reached the higher measured carrier density in 26 of 26 p-type pairs, mostly against three oxides, and 36 of 47 n-type ones, and in wide gaps the limits can be too hopeful by 0.7 eV or more."}, "notes": ["The limits are from vacancies of Mg, Zn and O; interstitial Mg, Zn and O; the antisites O on Mg, O on Zn, Mg on O and Zn on O. Net charges are in brackets, with any spin. With its electrons paired, each is taken at its usual charges, or, if it has none, at growing charges of both signs, up to one that is too great for it, and beyond 4 only as far as its ions' full charges lead. Unpaired electrons are tried where one of those states has a level for them. A listed state needn't be the defect's stable one anywhere in the gap, and at a high charge may include carriers that the host traps beside it. The supercell has 96 atoms, and its images lie 10.3 Å apart. There, at one mean-value k-point, away from Γ, VASP relaxed 100 defect structures with PBEsol, and then, with r²SCAN, each defect's best at each charge that it held. A relaxation stops, often at its first step in the second functional, once it is predicted to gain under 4 meV more in the first or 8 meV in the second, and that gain is counted. One that runs out of steps may have up to 50 meV left. The size correction (after Kumagai and Oba) uses a static permittivity of 11.3 to 11.4 by axis.", "A limit is the Fermi level at which the first of these native defects costs nothing, and says nothing of whether a dopant dissolves or is shallow.", "The remaining notes are on the crystal's structure and ground state.", "The gap in r²SCAN is typically 20 to 30% too narrow, by our tests."], "caution": "Some of these results are doubtful; see the notes after them.", "values": {"host_band_gap_eV": 5.5, "p_type_limit_above_valence_band_eV": 0.15, "n_type_limit_below_conduction_band_eV": 1.36, "growth_for_these_limits": "the best for each doping", "are_only_lower_bounds": true}, "structure": {"cell": {"a": 5.164, "b": 8.94, "c": 5.163, "beta": 109.51}, "sites": [["Mg", "2a", 0, 0, 0], ["Mg", "4g", 0, 0.3346, 0], ["Mg", "4h", 0, 0.1669, 0.5], ["Zn", "2d", 0, 0.5, 0.5], ["O", "4i", 0.2467, 0, 0.7535], ["O", "8j", 0.2472, 0.1687, 0.2479]], "relaxed_in": "r²SCAN", "starting_structure": "a calculated one from the Alexandria database"}, "ground_state": {"method": "r²SCAN", "program": "our DFT code", "energy_above_hull_meV_per_atom": 15, "magnetic_order": "none"}, "notes_on_the_results": {"notes": ["Aligned by the mean electrostatic potential, HSE06's valence-band top lies 0.93 eV below r²SCAN's, and its conduction-band bottom 0.13 eV above r²SCAN's, whose gap is 4.44 eV with the supercell's settings. The chemical potentials are bounded by the crystal's competing phases, calculated in our DFT code with r²SCAN at 0 K, and by O₂ at 1000 K and 1 bar, with free energies from CODATA and the NIST-JANAF tables. Any lower form of its own formula is ignored. These energies put the crystal 15 meV per atom above its competing phases of other formulas, which is within the functional's error, so it is taken as level with them, which narrows the chemical potentials' range or fixes them.", "p-type limit: 0.15 eV, counted from the valence-band top into the gap. With the Fermi level there, the O vacancy (2+) costs nothing. This is with chemical potentials, counted from the elements at 0 K, of −4.85 eV for Mg, −2.17 eV for Zn and −1.10 eV for O, in equilibrium with O₂ gas at 1000 K and 1 bar, solid MgO from the Materials Project and solid ZnO from the Materials Project.", "In that growth, with the Fermi level at the valence-band top, the formation energies, in the order in which the donors would pin it, are −0.31 eV for the O vacancy (2+), 3.95 eV for Zn on O (4+), 4.61 eV for Mg on O (4+), 2.38 eV for interstitial Zn (2+), 2.91 eV for interstitial Mg (2+), 4.43 eV for Zn on O (3+, spin 1/2), 6.23 eV for Mg on O (3+, spin 1/2), 2.23 eV for the O vacancy (+, spin 1/2), 5.50 eV for O on Zn (2+), 5.66 eV for Zn on O (2+), 6.83 eV for O on Mg (2+), 8.70 eV for Mg on O (2+), 6.11 eV for O on Mg (+, spin 1/2), 6.28 eV for interstitial Zn (+, spin 1/2), 7.97 eV for interstitial Mg (+, spin 1/2), 9.53 eV for Zn on O (+, spin 1/2) and 13.10 eV for Mg on O (+, spin 1/2). Where a defect costs more at a greater charge, by these energies it never takes that charge with the Fermi level in the gap. Around the O vacancy (2+), its 5 nearest Mg (at first 2.10 Å away) move about 0.2 Å outwards, and its nearest Zn (at first 2.13 Å away) moves about 0.15 Å outwards.", "n-type limit: 1.36 eV, counted from the conduction-band bottom into the gap. With the Fermi level there, the Zn vacancy (2−) costs nothing. This is with chemical potentials, counted from the elements at 0 K, of −2.67 eV for Mg, 0.00 eV for Zn and −3.27 eV for O, in equilibrium with elemental Zn, solid MgO from the Materials Project and solid ZnO from the Materials Project.", "In that growth, with the Fermi level at the conduction-band bottom, the formation energies, in the order in which the acceptors would pin it, are −2.71 eV for the Zn vacancy (2−), −2.69 eV for the Mg vacancy (2−), 2.31 eV for O on Mg (4−), 3.17 eV for O on Zn (4−), 2.55 eV for O on Mg (3−, spin 1/2), 2.85 eV for O on Zn (3−, spin 1/2), 3.05 eV for O on Mg (2−), 3.07 eV for O on Zn (2−), 3.58 eV for interstitial O (2−), 2.27 eV for the Mg vacancy (−, spin 1/2), 12.27 eV for Zn on O (4−), 4.74 eV for interstitial O (−, spin 1/2), 9.68 eV for Zn on O (2−, spin 1), 6.32 eV for O on Zn (−, spin 1/2), 6.48 eV for O on Mg (−, spin 1/2) and 9.50 eV for Zn on O (−, spin 1/2). Where a defect costs more at a greater charge, by these energies it never takes that charge with the Fermi level in the gap. Around the Zn vacancy (2−), its 6 nearest O (at first 2.13 Å away) move about 0.1 Å outwards.", "HSE06 often falls short in a gap this wide. DD-RSH-CAM, a hybrid whose exact exchange follows the crystal's screening in r²SCAN, puts the band edges 7.4 eV apart, by our DFT code and without spin–orbit coupling. In oxides that is often 0.5 eV or more too wide. With its edges in place of HSE06's, the same defects would give a p-type limit of 1.64 eV and an n-type limit of 1.80 eV. In our tests on four oxides and nitrides, published n-type limits lay within about 0.2 eV of DD-RSH-CAM's, and three p-type ones between the two hybrids'.", "O on Mg (4+), O on Mg (3+), O on Zn (4+), O on Zn (+), O on Zn (3+) and the Zn vacancy (−) are left out, since each doesn't hold that charge here, and takes electrons from the valence band or from distant atoms. Mg on O (2−), Mg on O (−) and Zn on O (3−) are left out, since each doesn't hold that charge here, and gives electrons to the conduction band or to distant atoms. Whether a defect holds a charge was tested only in PBEsol or r²SCAN, so a state that is left out might be held with the Fermi level between r²SCAN's band edge and HSE06's. The p-type limit lies beyond r²SCAN's own band edge, so such a state could pin the Fermi level sooner. A hole or an electron in a wide orbital that is made of a band's own states is taken to move with that band's edge from r²SCAN to HSE06. The formation energies above include that change, which is 1.86 eV for O on Mg (2+), 0.93 eV for O on Mg (+, spin 1/2) and 0.93 eV for the Mg vacancy (−, spin 1/2).", "A self-trapped hole in the perfect crystal, which isn't counted here, costs nothing with the Fermi level 0.55 eV above the valence-band top, so by this method it pins the Fermi level there first."]}, "run_times": {"this_property": ["Our DFT code, r²SCAN single point (12 atoms, 84 k-points): 6 s on 4 vCPUs (AMD EPYC).", "Our DFT code, HSE06 single point with band energies (12 atoms, 60 k-points, bands at 2 k-points): 35 s on 16 vCPUs (AMD EPYC).", "Our DFT code, r²SCAN single point with band energies (12 atoms, 192 k-points, bands at 4 k-points): 11 s on 4 vCPUs (AMD EPYC).", "Our DFT code, r²SCAN DFPT Γ-point phonons, permittivity and Born charges with their ground state (12 atoms, 84 k-points, further k-points of its own for the field's response): 22 s on 16 vCPUs (AMD EPYC).", "pydefect, finite-size charge corrections, 136 runs: 2 to 3 s each on 4 vCPUs, summing to 4.7 min.", "Our DFT code, r²SCAN DFPT permittivity and Born charges with their ground state (12 atoms, 84 k-points, further k-points of its own for the field's response): 10 s on 16 vCPUs (AMD EPYC).", "Our DFT code, RPA@r²SCAN dielectric matrix at one q-point with its ground state (12 atoms, 5 k-points, 1,008 empty bands, 150 eV screening cutoff): 6 s on 16 vCPUs (AMD EPYC).", "Our DFT code, DD-RSH-CAM single point (12 atoms, 60 k-points): 23 s on 16 vCPUs (AMD EPYC).", "Our DFT code, DD-RSH-CAM's screened stand-in single point with band energies (12 atoms, 60 k-points, bands at 2 k-points): 42 s on 16 vCPUs (AMD EPYC).", "Its runs, timed or not, include those on the perfect crystal, and any on an element, but not those behind its hull of competing phases."]}}